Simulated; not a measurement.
{"formula": "Ba2Ca2BiSbO", "space_group": "I4mm", "property": "band gap", "method": {"name": "HSE06, without phonons or spin–orbit coupling, but for the values that name the coupling", "program": "dft", "known_error": "In our tests on 56 compounds of Tl, Pb or Bi, HSE06 without spin–orbit coupling missed the measured gap by 0.5 eV on average, and was usually too wide."}, "notes": ["The change that spin–orbit coupling makes to the gap is from HSE06 made self-consistent with it.", "The gap with the coupling is the one to compare with measurement.", "In our tests on 16 gaps under 4 eV, HSE06 with the coupling was 0.2 eV narrower than measured on average, and it can be 1 eV narrower in an ionic crystal.", "Coordinates of k are in the reciprocal axes of the conventional cell.", "The remaining notes are on the crystal's structure and ground state.", "The ground state's two gaps alone don't show whether spin–orbit coupling has inverted the bands."], "caution": "Some of these results are doubtful; see the notes after them.", "structure": {"cell": {"a": 4.908, "c": 17.73}, "sites": [["Ba", "2a", 0, 0, 0], ["Ba", "2a", 0, 0, 0.3293], ["Ca", "4b", 0, 0.5, 0.1623], ["Bi", "2a", 0, 0, 0.7914], ["Sb", "2a", 0, 0, 0.5368], ["O", "2a", 0, 0, 0.1616]], "relaxed_in": "r²SCAN+rVV10", "starting_structure": "a calculated one from the Open Quantum Materials Database"}, "values": {"band_gap_eV": 0.89, "gap_type": "direct", "valence_top_at": "zone-boundary point k = (0, 0, 1)", "conduction_bottom_at": "zone-boundary point k = (0, 0, 1)", "least_direct_gap_eV": 0.89, "band_gap_with_spin_orbit_eV": 0.39, "least_direct_gap_with_spin_orbit_eV": 0.39}, "ground_state": {"method": "r²SCAN+rVV10", "program": "dft", "energy_above_hull_meV_per_atom": 1, "band_gap_eV": 0.65, "band_gap_with_spin_orbit_eV": 0.21, "magnetic_order": "none"}, "notes_on_the_results": {"notes": ["In so narrow a gap the coupling may have inverted the bands, which this calculation doesn't check."]}, "run_times": {"this_property": ["HSE06 single point (7 atoms, 64 k-points): 13 s on 16 vCPUs (AMD EPYC).", "HSE06+SOC single point (7 atoms, 64 k-points): 93 s on 16 vCPUs (AMD EPYC).", "HSE06+SOC single point with band energies, 2 runs (7 atoms, 64 k-points, bands at 3 k-points): 3.7 to 4.1 min each on 16 vCPUs (AMD EPYC).", "Together these used 2.6 vCPU-hours."]}}